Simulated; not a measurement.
{"formula": "YbCr2Al20", "space_group": "Fd-3m", "property": "magnetic moments under pressure", "method": {"name": "r²SCAN, from cells of slightly less and more volume with the shape and atoms relaxed, at 0 K", "program": "dft", "known_error": "In our tests of r²SCAN on three strongly magnetic metals, the net moment's fall with pressure was within 12% of the measured one in two of them, but three times too small in YFe₂, and in 29 crystals whose d ln m/d ln V was 1 or more, another meta-GGA found no magnetic order in half, and typically differed by a factor of two in the rest."}, "notes": ["The values leave out spin–orbit coupling.", "The remaining notes are on the crystal's structure and ground state.", "r²SCAN binds trivalent Yb too weakly, by about 0.6 eV for each Yb atom beyond its usual error, and divalent YbCl₂ by 0.4, in our tests against measurement. It also puts Yb's filled 4f levels too high, which narrows the gap of a compound of divalent Yb or closes it.", "r²SCAN can give a metal moments that are too large, or that the real one lacks, and can choose the wrong order."], "structure": {"origin_choice": 2, "cell": {"a": 14.33}, "sites": [["Yb", "8a", 0.125, 0.125, 0.125], ["Cr", "16d", 0.5, 0.5, 0.5], ["Al", "16c", 0, 0, 0], ["Al", "48f", 0.4882, 0.125, 0.125], ["Al", "96g", 0.0587, 0.0587, 0.3257]], "relaxed_in": "r²SCAN", "starting_structure": "a measured one from the Crystallography Open Database"}, "values": {"log_moment_slope_with_log_volume": 3.17, "hydrostatic_bulk_modulus_GPa": 91.6}, "ground_state": {"method": "r²SCAN", "program": "dft", "energy_above_hull_meV_per_atom": 0, "magnetic_order": "ferromagnetic"}, "notes_on_the_results": {"notes": ["With 2% less and more volume (steps of 0.02 in ln V), and the shape and atoms relaxed, in the same magnetic order, the pressure changes by +1.92 and −1.75 GPa, which is a bulk modulus of 91.6 GPa.", "The integral of the spin density's size, which is 0.22 μB per atom, changes by −6.33% when squeezed and by +6.36% when stretched, so d ln m/d ln V is 3.17. The net moment changes by −0.164 and +0.161 μB per formula unit."]}, "run_times": {"this_property": ["r²SCAN relaxation in a fixed cell, 3 runs (46 atoms, 5×5×5 k-mesh, spin-polarised, 3 steps): 1.7 to 2.3 min each on 16 vCPUs (AMD EPYC), summing to 6.2 min."]}}